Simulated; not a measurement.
{"formula": "Cu2InGaSe4", "space_group": "I-42m", "property": "infrared spectrum", "method": {"name": "r²SCAN, from the harmonic vibrations at Γ and the Born charges", "program": "dft", "known_error": "In our tests of r²SCAN on 200 measured infrared and Raman lines of 41 crystals, half of the frequencies were within 1.6% and nine in ten within 7%, soft ones worst, but no intensity was compared with a measurement."}, "notes": ["By symmetry, the optical modes are 2A1 + 2B1, seen in Raman spectra alone; 4B2 + 6E, seen in both Raman and infrared spectra; and A2, seen in neither.", "Only a few kinds of bond are examined in naming a mode's motion, so it may also stretch others.", "The lines are at their harmonic, transverse frequencies. Stability away from Γ wasn't calculated. Intensities are areas, averaged over directions and for a mole of the formula as it's written. A relative one has the largest as 100, and is null where symmetry forbids the line. Brackets give the direction of the field that is absorbed. Only the main shares of the kinetic energy are given.", "The remaining notes are on the crystal's structure and ground state.", "r²SCAN puts Cu's and Ag's filled d levels too high, so such a compound's gap is typically 0.6 to 1.1 eV too narrow, and can close."], "caution": "Some of these results are doubtful; see the notes after them.", "structure": {"cell": {"a": 5.708, "c": 11.356}, "sites": [["Cu", "4d", 0, 0.5, 0.25], ["In", "2a", 0, 0, 0], ["Ga", "2b", 0, 0, 0.5], ["Se", "8i", 0.2359, 0.2359, 0.3658]], "relaxed_in": "r²SCAN", "starting_structure": "a calculated one from the Alexandria database"}, "values": {"infrared_active_lines": 10, "strongest_line_cm-1": null}, "ground_state": {"method": "r²SCAN", "program": "dft", "energy_above_hull_meV_per_atom": 5, "magnetic_order": "none"}, "notes_on_the_results": {"notes": ["In r²SCAN the least direct gap is only 0.11 eV, under our limit of 0.3 eV, below which the response to a field may not be converged. So the spectrum's numbers are only as calculated, and none but the number of lines counts as a value.", "The second strongest line, at 183 cm⁻¹, is 86% as strong as the strongest, so a small error could make them change places.", "The Born charges, as means over directions and each element's atoms, are 1.04 for Cu, 2.92 for In, 2.65 for Ga and −1.91 for Se. A line's dipole needn't follow from the mean Born charges, since their principal values run from −2.86 to −1.19 for Se.", "The highest longitudinal wave lies at 259 cm⁻¹."]}, "run_times": {"this_property": ["r²SCAN DFPT Γ-point phonons, permittivity and Born charges with their ground state (8 atoms, 200 k-points, 13×13×13 k-mesh for the density and further k-points of its own for the field's response): 2.2 min on 16 vCPUs (AMD EPYC)."]}}